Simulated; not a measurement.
{"formula": "BaMg2Sb2", "space_group": "P-3m1", "property": "Bader charges", "method": {"name": "r²SCAN+rVV10, with Bader's analysis of the density", "program": "our DFT code", "known_error": "In our tests on over 100 crystals, our DFT code's and VASP's mean charges of an element differed by 0.01 e in the median, and by about 0.3 e at most, in perchlorates, where our DFT code's match a calculation with all the electrons."}, "notes": ["A Bader charge is not an oxidation state: in a salt it's usually smaller, and in an alloy it also counts how the atoms share the space.", "Our own script averages the atoms' charges, and gives any maximum of the density on a bond between two like atoms of a non-metal or metalloid to those atoms.", "The values leave out spin–orbit coupling.", "The remaining notes are on the crystal's structure and ground state.", "Without spin–orbit coupling, a narrow gap in r²SCAN+rVV10 of a compound of Sb, Te, Hg or Tl can be too wide as well as too narrow.", "With spin–orbit coupling a gap in r²SCAN+rVV10 is usually too narrow, so it needn't be nearer the real one than the gap without."], "caution": "The crystal's structure or ground state is in some doubt; see the notes after the results.", "structure": {"cell": {"a": 4.773, "c": 8.144}, "sites": [["Ba", "1a", 0, 0, 0], ["Mg", "2d", "1/3", "2/3", 0.3764], ["Sb", "2d", "1/3", "2/3", 0.7315]], "relaxed_in": "r²SCAN+rVV10", "starting_structure": "a measured one from the Crystallography Open Database"}, "values": {"mean_charges_e": {"Ba": 1.33, "Mg": 1.55, "Sb": -2.21}, "mean_basin_volumes_Å3": {"Ba": 29.4, "Mg": 8.0, "Sb": 57.7}}, "ground_state": {"method": "r²SCAN+rVV10", "program": "our DFT code", "energy_above_hull_meV_per_atom": 0, "magnetic_order": "none"}, "notes_on_the_results": {"notes": ["The remaining notes are on the crystal's structure and ground state.", "Learned potentials relaxed some other structures of this formula and put them higher, and DFT didn't calculate them, so one may still be lower."]}, "run_times": {"this_property": ["Our DFT code, r²SCAN+rVV10 single point with Bader charges (5 atoms, 288 k-points): 6 s on 4 vCPUs (AMD EPYC)."]}}